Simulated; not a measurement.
{"formula": "Rh2SbAs", "space_group": "Pmc2_1", "property": "Mössbauer parameters", "of": {"nucleus": "121Sb"}, "method": {"name": "r²SCAN", "program": "dft", "known_error": "In our tests its isomer shifts missed 16 measured ones by 0.5 mm/s on average, and its quadrupole couplings missed 83 measured ones of various elements, three of them Sb's, by 10% in the median."}, "notes": ["The parameters are for atoms at rest. Velocities are for the γ ray of 37.13 keV. The coupling is eQVzz, for the ground level's tabulated quadrupole moment Q of −543 mb (Stone, IAEA, INDC(NDS)-0833, 2021).", "The isomer shift is against InSb, from the density at the nucleus by a straight line that is fitted to the measured shifts of 16 sites. In our tests that line put InSb itself at +0.47 mm/s, and not at zero. How well it ranks similar crystals hasn't been tested.", "Spin–orbit coupling is left out, which can move the gradients at and beside Sb. In our tests it moved some heavy elements' by next to nothing, and Bi's in Bi₂Se₃ by over half.", "Where the asymmetry is near 1, the signs and Vzz's axis say little."], "structure": {"cell": {"a": 3.715, "b": 6.42, "c": 5.806}, "sites": [["Rh", "2a", 0, 0.0427, 0], ["Rh", "2b", 0.5, 0.4202, 0.015], ["Sb", "2a", 0, 0.3389, 0.689], ["As", "2b", 0.5, 0.1466, 0.2879]], "relaxed_in": "r²SCAN", "starting_structure": "a calculated one from the Open Quantum Materials Database"}, "values": {"sites": {"Sb": {"isomer_shift_mm_per_s": 0.97, "quadrupole_coupling_mm_per_s": 5.19, "Vzz_1e21_V_per_m2": -11.8, "asymmetry": 0.95, "Vzz_axis": "towards a neighbouring Rh"}}}, "ground_state": {"method": "r²SCAN", "program": "dft", "energy_above_hull_meV_per_atom": 42, "magnetic_order": "none"}, "notes_on_the_results": {"notes": ["By Löwdin's projections, Sb's valence shell holds 1.59 s and 3.20 p electrons, of which the p orbital along the axis of Vzz holds 1.13 electrons, and the two across it 1.03 each on average. These counts move charge from anions to cations, so they compare only between sites with like neighbours, and to about 0.03 electron. In our tests an imbalance of under 0.2 electron followed the gradient poorly. In a few test crystals an s electron was worth about −19 mm/s of shift, and a p electron +1.", "The remaining notes are on the crystal's structure and ground state.", "Another structure of this formula, one from Alexandria in space group P2_1/c, lies 11 meV per atom below the crystal."]}, "run_times": {"this_property": ["r²SCAN single point with electric field gradients, 2 runs (8 atoms): 11 s (1,344 k-points) and 50 s (2,700 k-points) on 16 vCPUs.", "r²SCAN single point (8 atoms, 616 k-points): 87 s on 4 vCPUs (Intel Xeon).", "Together these used 22 vCPU-minutes."]}}